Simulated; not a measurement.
{"formula": "Pd6BeSb2", "space_group": "P-62m", "property": "optical response and colour of a metal", "method": {"name": "r²SCAN", "program": "dft", "known_error": "In our tests on 21 metals, its reflectance near 633 nm missed the measured one by 4 percentage points in the median, but by 19 to 28 in copper, TiN and AuAl₂, and in an earlier test by 38 in VN."}, "notes": ["The spectrum is that of independent particles, without local fields or spin–orbit coupling. The free electrons' damping isn't calculated, but taken as 0.1 eV. The transitions between bands are smeared by 0.1 eV, and their lifetimes, which would smooth peaks and dips, are left out.", "A reflectance is a flat surface's at normal incidence, and the colour is that of its mirror reflection in daylight. They and ε are means over polarisations. The film is free-standing and has that mean ε, and the sunlight is AM1.5G. The sphere is far smaller than the wavelength, and a value for a range is a mean over photon energy. The dip is the lowest clear local minimum from 390 to 750 nm, and its place is only rough.", "The lowest plasmon is taken as the first energy at which ε₁ rises through zero with an ε₂ under 2, or under 5 if that zero is sharp. The strongest peak of energy loss can lie far higher. Over 8 eV ε₁ often grazes zero, so the plasmon can be many eV wide, and another zero could have counted. Its energy hasn't been tested against measurement."], "values": {"unscreened_plasma_energy_of_free_electrons_eV": 4.21, "polarisation_of_plasmon_and_onset": "none, as they are those of the mean ε", "lowest_plasmon_eV": 16.62, "interband_onset_eV": null, "reflectance_percent": {"450 nm": 54, "550 nm": 53, "633 nm": 50, "650 nm": 51}, "permittivity_at_633_nm": {"ε1": 0.07, "ε2": 17}, "dip_in_reflectance": {"wavelength_nm": 620, "reflectance_percent": 50}, "interband_ε2": {"0.5 eV": 78, "0.75 eV": 28, "1 eV": 39, "1.25 eV": 27, "1.5 eV": 26, "2 eV": 17, "3 eV": 14, "5 eV": 7.2}, "colour_CIELAB": {"L*": 78, "a*": -3, "b*": -2, "C*": 3}, "sunlight_absorbed_by_an_opaque_piece_percent": 41, "daylight_through_a_10_nm_film_percent": 24, "width_of_hyperbolic_range_eV": 0.0, "absorption_of_a_small_sphere_in_water_um2_per_um3": {"400 to 700 nm": 16, "700 to 1350 nm": 5.5}, "mean_interband_ε2_from_800_to_2500_nm": 35}, "structure": {"cell": {"a": 6.852, "c": 3.478}, "sites": [["Pd", "3f", 0.3774, 0, 0], ["Pd", "3g", 0.7586, 0, 0.5], ["Be", "1a", 0, 0, 0], ["Sb", "2d", "1/3", "2/3", 0.5]], "relaxed_in": "r²SCAN", "starting_structure": "a calculated one from the Alexandria database"}, "ground_state": {"method": "r²SCAN", "program": "dft", "energy_above_hull_meV_per_atom": 7, "magnetic_order": "none"}, "notes_on_the_results": {"notes": ["The free electrons' plasma energy is 4.21 eV (4.2 across c and 4.3 along c). The mean ε₁ first rises through zero at 1.95 eV, but with an ε₂ of 17 that is too damped to count as a plasmon. The lowest zero that is sharp, or has little loss, is the plasmon at 16.62 eV.", "The mean ε₂ of the transitions between bands is already over 1 at 0.3 eV, the lowest energy that is looked at, so no onset is given. A clear window, in which it stays under 1 just above the plasmon, is looked for only where the plasmon lies under 5 eV.", "At 633 nm, by axis, ε is 3.1 + 14i across c and −6.1 + 24i along c. Depending on the polarisation, it reflects 45% across c and 62% along c, a contrast of 17 points.", "The absorption of a small sphere of it in water has no strong, clear peak between 0.5 and 5 eV, but rises to 70 μm² per μm³ by 5 eV. The sphere's plasmon needs ε₁ near −3.5 and a small ε₂.", "From 3.33 eV to 4.15 eV, ε₁ is negative for one polarisation and positive for another, and that is the widest of several such stretches. But to count as hyperbolic it has to be larger in size than ε₂ in both, and no such range is 0.05 eV wide. Within that stretch it comes nearest at 3.52 eV, where ε is −2.7 + 11i across c and 1.4 + 8.5i along c."]}, "run_times": {"this_property": ["r²SCAN single point with independent-particle optics (9 atoms, 637 k-points, 145 bands, k·p interpolation between the k-points): 2.6 min on 4 vCPUs (Intel Xeon)."]}}